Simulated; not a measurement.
{"formula": "NdPO4", "space_group": "P6_222", "property": "Pockels effect", "method": {"name": "r²SCAN perturbation theory for χ⁽²⁾, the Raman tensors, the Born charges and the vibrations at Γ, in a clamped cell at 0 K and at low optical frequency", "program": "Our DFT code, with our own scripts for combining those by Veithen, Gonze and Ghosez's formula", "known_error": "In our tests on ten bulk crystals with gaps over 1.5 eV in r²SCAN, a main entry was typically 16% from the measured one and 0.6 to 1.3 times it, but three or four times off against films of AlN and GaN, and other entries were rougher."}, "notes": ["r is in Voigt's notation, with x along a and z along c. Symmetry gives the entries that aren't listed, and all change sign in the inverted crystal.", "Each largest value is over all polarisations of the light and directions of the field. The field's sense, which isn't given, is the one that makes r positive, and its parts' signs follow that.", "A field E changes the refractive index n by −n³rE/2.", "The tests that give the known error had no compound of Nd.", "The remaining notes are on the crystal's structure and ground state.", "A real form can lie above another if it is made at high pressure or temperature. DFT can also misrank two forms, as r²SCAN puts rutile above anatase, and hcp Co above bcc.", "Nd is calculated as trivalent, with its 4f electrons held in the core, so their moment and levels are left out. Its PAW file is pslibrary's, regenerated with an added f projector that was set by agreement with VASP.", "The gap in r²SCAN is usually too narrow, but the 4f levels that are left out, above all Pr's and Tb's, can really lie inside a wide gap, and make the real one narrower still."], "structure": {"cell": {"a": 7.13, "c": 6.357}, "sites": [["Nd", "3c", 0.5, 0, 0], ["P", "3d", 0.5, 0, 0.5], ["O", "12k", 0.137, 0.4464, 0.3152]], "relaxed_in": "r²SCAN", "starting_structure": "a calculated one from the Materials Project"}, "values": {"largest_r_pm_per_V": 0.06, "largest_n3r_pm_per_V": 0.28, "largest_n3r_over_the_permittivity_along_the_field_pm_per_V": 0.04, "of_the_largest_r": {"light_polarised": "at θ = 45° from z, at any φ", "field": "at θ = 90° from z and at the light's φ plus 90°", "electrons_part_pm_per_V": 0.0, "ions_part_pm_per_V": 0.06, "clamped_permittivity_along_the_field": 6.9, "vibrations_that_give_most": [{"frequency_cm-1": 229, "part_pm_per_V": -0.75, "kinetic_energy": "72% on O, 15% on P and 12% on Nd"}, {"frequency_cm-1": 257, "part_pm_per_V": 0.51, "kinetic_energy": "74% on O, 15% on Nd and 10% on P"}, {"frequency_cm-1": 158, "part_pm_per_V": 0.34, "kinetic_energy": "53% on O, 25% on Nd and 22% on P"}]}, "r_pm_per_V": {"r41": 0.06}, "electrons_parts_pm_per_V": {"r41": 0.0}, "ions_parts_pm_per_V": {"r41": 0.06}, "refractive_indices_for_light_polarised": {"across c": 1.631, "along c": 1.732}}, "measured": ["Measured on NdPO4 (monazite, P21/c): refractive index 1.793 (at 589 nm, least principal value, natural mineral).", "Measured on NdPO4 (monazite, P21/c): refractive index 1.795 (at 589 nm, middle principal value, natural mineral).", "Measured on NdPO4 (monazite, P21/c): refractive index 1.86 (at 589 nm, greatest principal value, natural mineral)."], "ground_state": {"method": "r²SCAN", "program": "our DFT code", "energy_above_hull_meV_per_atom": 35, "magnetic_order_without_4f_moments": "none"}, "notes_on_the_results": {"notes": ["The electrons' response keeps r²SCAN's own gap, which is about 6.0 eV on its k-mesh, though a mesh can miss the band edges. The cell is clamped, as above its acoustic resonances, so the part that a piezoelectric strain adds is left out.", "An assumed error of 0.06 eV/Å² in the force constants could change the largest r by about 0.03 pm/V.", "The product n³r is largest for about the same light and field as r.", "The ratio of n³r to the clamped permittivity along the field is largest for about the same light and field as r.", "The remaining notes are on the crystal's structure and ground state.", "The crystal lies 35 meV per atom above another structure of this formula, a measured one (COD 9001650) in space group P2_1/c."]}, "run_times": {"this_property": ["Our DFT code, r²SCAN DFPT Raman tensors and χ⁽²⁾ with their ground state (18 atoms, 3×3×3 k-mesh, 4×4×4 k-mesh for the field's response in a reduced basis): 9.3 min on 16 vCPUs (Intel Xeon).", "Our DFT code, r²SCAN DFPT Γ-point phonons, permittivity and Born charges with their ground state (18 atoms, 4×4×4 k-mesh): 3.4 min on 16 vCPUs (AMD EPYC).", "Together these used 3.4 vCPU-hours."]}}